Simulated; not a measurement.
{"step": "AlI3* → AlI2* + I*", "covered_by": "Al*, 23 in the cell, or 15.7 a nm²", "face": "θ-CuAl₂(001)", "about": "Part of a network of reactions for the thermal atomic layer deposition of CuAl2 on itself. The slab was cut from the crystal at rev-vdW-DF2's lattice (a = 6.044, c = 4.870 Å), and is 7.1 Å thick, with its lowest 55% of atoms held and Al outermost. In rev-vdW-DF2 it had the lowest surface energy of 29 endings of 9 low-index faces that aren't polar, each in its smallest cell, at chemical potentials midway between those of the film's equilibria with its two neighbouring solids. In rev-vdW-DF2's tests of this slab with Cl, CO and an adatom, a finer k-mesh than the energies' moved an energy of adsorption by up to 0.07 eV (5.8%), a wider cell (where the site was the same) by 0.02 eV (1.8%), and more held layers by 0.10 eV (8.0%), where the percentages are of those energies' mean size. The film is taken to be this form of the crystal, though it may grow in another, or be amorphous.", "method": "Plane-wave PAW DFT in our DFT code. rev-vdW-DF2 made the structures and vibrations, from starts that learned potentials proposed, and r²SCAN+rVV10, optB88-vdW and RPBE are single points on those structures. optB88-vdW is close kin to rev-vdW-DF2, so their agreement shows little. RPBE has no dispersion, so it binds large fragments too weakly, to the slab and to each other. A star marks what is adsorbed. Energies are electronic, with no zero-point energy unless they say so. PET-MAD ran with D3 dispersion. The slab is Al64Cu24, with its lowest 48 atoms held, in a cell of 1.46 nm² by 27.5 Å, with a dipole correction. Its k-mesh is 3×3 for structures and 3×3 for energies, which are extrapolated from a Gaussian smearing of 0.2 eV. Each energy had a search for lower electronic states. rev-vdW-DF2's also tested for a magnet, and the other methods have spin only where it found one. In a bond or a structure the slab's atoms are marked (s) and the layer's (l), and z is from the slab's highest atom under the layer alone. Atoms count as bonded within 1.22 times the sum of their covalent radii plus 0.1 Å, and hollows of different stacking aren't told apart. Wavenumbers are with the slab held still, so by the reduced mass the stretch of a bond to one of its atoms is too low, by up to about half where that atom is much the lighter. The layer is held still too, so the stretch of a heavy atom's bond to one of its light atoms can be several times too low. The layer serves as the surface. Its atoms stay near their places in the lowest arrangement found in which all touch the slab, and none of the slab's moves by over about 1.8 Å. Each energy is taken against that layer alone. Whatever the equation names is added to the whole layer. Whether such a layer would form, or last at a process's temperature, isn't tested here. Each reactant and product is at its lowest found, in a cell of its own with the whole layer.", "the_layer_alone_in_rev-vdW-DF2": {"copies_by_their_bonds": {"Al to 4 Al and 1 Cu": 7, "Al to 1 Al": 6, "Al to 2 Al": 5, "Al to 3 Al": 3, "no bond to the slab": 2}, "contacts_of_bonding_length_between_copies": {"Al–Al": 59}}, "search": "The learned potential PET-MAD began 18 scans and 40 guesses with the bonds half made, and refined the lowest. DFT tried 4 of its lowest paths, and a lower one may exist. Moves between sites are taken to be faster than the step.", "known_errors": ["Against 15 barriers of small molecules on Ru, Rh, Ir and NiAl, derived from measurements (three are those of functionals that match molecular beams, one of them RPBE), the mean absolute error was 0.41 eV (46% of the mean size) in rev-vdW-DF2, 0.50 (55%) in r²SCAN+rVV10, 0.35 (39%) in optB88-vdW and 0.16 (18%) in RPBE. On average rev-vdW-DF2 put the 7 from the gas 0.56 eV (77%) too low, the 5 splittings on the surface 0.29 eV (31%) too low and the 3 recombinations 0.28 eV (22%) too high. In rev-vdW-DF2, 29 differences between them of over 0.2 eV (0.87 on average) were 58% off, and 86% had the right sign. So rev-vdW-DF2 missed our pass mark (0.2 eV and 25%, with differences under 50% off and 85% right in sign). RPBE met it. Trends between faces are barely tested. No measured case had a halogen, a precursor or a large ligand, or was on Mo or a silicide.", "In all 26 whole reactions that were checked against tabulated enthalpies (of metal halides, carbonyls and RuO₄), all four methods put the way from the gaseous precursor to the film too far uphill, by a mean 1.6 to 1.9 eV a molecule (47% to 57% of the mean size). Their spread doesn't show this error, and how it's shared among the steps is unknown.", "That check is of clean faces. Among spectators only two values were checked, water's binding among O on Ru and CO's barrier to burning among O on Rh (with 0.44 of a layer, against the measured 0.5), and the mean absolute error was 0.18 eV (20% of the mean size) in rev-vdW-DF2, 0.33 (37%) in r²SCAN+rVV10, 0.18 (21%) in optB88-vdW and 0.27 (30%) in RPBE. These are too few for a pass.", "A lower arrangement may exist. A fragment that is no step's reactant has seldom had such a start.", "Of 161 random states and tops on covered faces, a search twice as long from another seed found one lower by over 0.1 eV for 29 (18%), by 1.12 eV at most, and only a higher one for 25. It found one for 1 of the 2 that had none.", "In 14 random cases with no spin in the narrower cells, VASP's r²SCAN+rVV10 gave the saddles' heights over their two ends within 0.008 eV of this program's on average (1.0% of their mean size), and 0.04 eV at worst."], "outcome": "The top is a saddle that was converged on DFT's forces, with a negative curvature along its mode. DFT relaxations from its two sides gave the structures before and after it. Those could stop at 0.05 eV/Å, so either may be a shelf and no true minimum.", "top_above_the_reactants_eV": {"covered": {"rev-vdW-DF2": 0.15, "r²SCAN+rVV10": 0.11, "optB88-vdW": 0.12, "RPBE": 0.07, "range": "0.08 eV, 71% of their mean size (0.04 eV without RPBE)"}, "clean": {"rev-vdW-DF2": 0.1, "r²SCAN+rVV10": 0.19, "optB88-vdW": 0.13, "RPBE": 0.25}}, "top_above_the_free_molecule_eV": {"covered": {"rev-vdW-DF2": -1.83, "r²SCAN+rVV10": -1.94, "optB88-vdW": -1.86, "RPBE": -0.91, "range": "1.03 eV, 63% of their mean size (0.11 eV without RPBE)", "signs": "agree"}, "clean": {"rev-vdW-DF2": -2.08, "r²SCAN+rVV10": -1.95, "optB88-vdW": -2.14, "RPBE": -1.04}}, "rise_of_the_top_from_the_clean_face_eV": {"rev-vdW-DF2": 0.24, "r²SCAN+rVV10": 0.0, "optB88-vdW": 0.28, "RPBE": 0.13, "range": "0.28 eV, 172% of their mean size (0.28 eV without RPBE)", "signs": "too near zero to tell"}, "rates": {"about": "By transition-state theory, at kT/h over the highest in free energy of the top and the two sides, with no tunnelling, diffusion or count of equivalent paths. Where two fragments meet, a constant is per site, and is to be multiplied by both coverages. The adsorbate's atoms vibrate harmonically on a rigid slab, with imaginary modes and those under 50 cm⁻¹ raised to that, which understates the entropy of what is loosely bound. They leave out the layer's own vibrations and the entropy of its arrangements. The products apart have no energy here, so no rise to them is counted.", "°C": [200, 300, 400], "forward": {"rev-vdW-DF2_zero_point_change_to_the_top_eV": -0.01, "rev-vdW-DF2_prefactor_over_the_top_at_300_°C_per_s": "2.6e+12", "log10_rate_constant_per_s": {"rev-vdW-DF2": [10.8, 11.1, 11.3], "r²SCAN+rVV10": [11.3, 11.5, 11.6], "optB88-vdW": [11.2, 11.4, 11.6], "RPBE": [11.7, 11.8, 11.9], "range": [0.9, 0.7, 0.6], "range_without_RPBE": [0.5, 0.4, 0.3]}}, "from_the_gas": {"about": "Of an ideal gas that is trapped at every collision, and then either leaves or takes this step, on 15 sites a nm².", "collisions_per_site_and_s_at_10_Pa": [4000.0, 3600.0, 3400.0], "log10_chance_per_collision": {"rev-vdW-DF2": [0.0, 0.0, 0.0], "r²SCAN+rVV10": [0.0, 0.0, 0.0], "optB88-vdW": [0.0, 0.0, 0.0], "RPBE": [0.0, 0.0, 0.0], "range": [0.0, 0.0, 0.0], "range_without_RPBE": [0.0, 0.0, 0.0]}}}, "in_rev-vdW-DF2": {"apart": {"AlI3*": "Al to 1 Al; I to 1 Al (×2)", "I*": "I to 1 Al"}, "along_the_path": {"before": {"eV_against_the_top_on_the_structures_mesh": -0.09, "parting_Al1–I3_Å": 2.74, "bonded": "Al to 1 Al; I to 1 Al (×2)"}, "top": {"eV_against_the_top_on_the_structures_mesh": 0.0, "parting_Al1–I3_Å": 3.48, "bonded": "Al to 2 Al; I to 1 Al (×2)"}, "after": {"eV_against_the_top_on_the_structures_mesh": -0.02, "parting_Al1–I3_Å": 4.05, "bonded": "Al to 2 Al; I to 1 Al (×2)"}}, "at_the_top": {"bonds_to_the_slab_Å": {"Al1–Al(l)": [2.57, 2.77], "I3–Al(l)": [2.6], "I4–Al(l)": [2.81]}, "own_bonds_Å": {"Al1–I2": 2.53, "Al1–I4": 2.72}, "bader_charge_e": -1.17, "bader_charges_e": {"Al1": 0.9, "I2": -0.69, "I3": -0.68, "I4": -0.69}, "work_function_eV": {"the_layer_alone": 4.32, "with_it": 4.69}, "wavenumbers_cm-1": "25i 14 19 38 41 48 61 77 95 121 241 356", "structure_Å": "Al1 0.00 0.00 4.68; I2 0.06 -2.01 6.22; I3 -3.41 0.31 5.30; I4 0.07 2.48 5.79; Al(l) -0.14 0.40 2.14; Al(l) 2.39 -0.02 3.28; Al(l) -2.95 -0.34 2.82; Al(l) -0.37 2.94 3.05"}}, "notes": ["The clean face's top is no saddle."], "doubts": ["Some of these results are doubtful; see the notes after them."], "notes_on_the_results": {"doubts": ["In rev-vdW-DF2 1 of 5 starts of AlI3* didn't stay as they were. The lowest of those became AlI2* + I*, 0.10 eV below the given state, which may be short-lived.", "In rev-vdW-DF2 1 of 5 starts of AlI3* on the clean face didn't stay as they were. The lowest of those became AlI2* + I*, 0.08 eV above the given state, which may be short-lived."]}, "run_times": ["a search for a fragment's layers with the learned potential PET-MAD (116 atoms): 3,541 s on 16 vCPUs (AMD EPYC).", "anneals by molecular dynamics, and relaxations with a learned potential, and not DFT (111 atoms): 121 s on one shared H100.", "relaxations with a learned potential, and not DFT (111 atoms): 2 s on one shared H100.", "rev-vdW-DF2 relaxation of a slab in our DFT code, 8 runs (111 atoms): 81 to 194 s each on 16 vCPUs (AMD EPYC).", "rev-vdW-DF2 single point on a slab in our DFT code, with a search for lower electronic states, 4 runs (111 to 115 atoms): 62 to 264 s each on 16 vCPUs (AMD EPYC, Intel Xeon).", "a search for a fragment's poses with the learned potential PET-MAD (115 atoms): 1,705 s on 16 vCPUs (Intel Xeon).", "a search for a step's saddles with the learned potential PET-MAD (115 atoms): 734 s on 16 vCPUs (AMD EPYC).", "rev-vdW-DF2 search for a saddle and its ends in our DFT code, with the learned potential PET-MAD choosing the steps (115 atoms): 3,315 s on 16 vCPUs (Intel Xeon).", "r²SCAN+rVV10 single point on a slab in our DFT code, with a search for lower electronic states, 2 runs (111 to 115 atoms): 134 to 198 s each on 16 vCPUs (AMD EPYC).", "optB88-vdW single point on a slab in our DFT code, with a search for lower electronic states, 2 runs (111 to 115 atoms): 56 to 85 s each on 16 vCPUs (AMD EPYC).", "RPBE single point on a slab in our DFT code, with a search for lower electronic states, 2 runs (111 to 115 atoms): 63 to 64 s each on 16 vCPUs (AMD EPYC, Intel Xeon).", "rev-vdW-DF2 force constants of an adsorbate by finite differences in our DFT code (115 atoms): 851 s on 16 vCPUs (Intel Xeon)."]}